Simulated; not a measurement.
{"formula": "SrCrZr2N4", "space_group": "Cmcm", "property": "band gap", "method": {"name": "HSE06, without phonons or spin–orbit coupling", "program": "dft", "known_error": "In our tests HSE06 left no gap in two magnets that are measured to have one of about 1 eV or more."}, "notes": ["The calculation keeps the crystal's symmetry, so it could miss a gap that needs orbitals or charges to order, or atoms to pair.", "The remaining notes are on the crystal's structure and ground state.", "A non-collinear magnetic order, of which none was calculated, may be lower.", "r²SCAN can give a metal moments that are too large, or that the real one lacks, and can choose the wrong order."], "caution": "The crystal's structure or ground state is in some doubt; see the notes after the results.", "structure": {"cell": {"a": 3.285, "b": 11.35, "c": 11.265}, "sites": [["Sr", "4c", 0, 0.0954, 0.25], ["Cr", "4c", 0, 0.8274, 0.25], ["Zr", "8f", 0, 0.3692, 0.0428], ["N", "4a", 0, 0, 0], ["N", "4c", 0, 0.4142, 0.25], ["N", "8f", 0, 0.263, 0.6124]], "relaxed_in": "r²SCAN", "starting_structure": "a calculated one from the Alexandria database"}, "values": {"band_gap_eV": 0.0}, "ground_state": {"method": "r²SCAN", "program": "dft", "energy_above_hull_meV_per_atom": 56, "band_gap_eV": 0.0, "magnetic_order": "antiferromagnetic"}, "notes_on_the_results": {"notes": ["The remaining notes are on the crystal's structure and ground state.", "Without a U, r²SCAN may turn an insulating nitride with moments into a metal: in our tests HSE06 opened a gap of over 0.3 eV in 12 of 40 such metals."]}, "run_times": {"this_property": ["HSE06 single point with band energies, 2 runs (32 atoms, 32 k-points, bands at 5 k-points, spin-polarised): 75 to 78 s each on 32 vCPUs (AMD EPYC).", "PBEsol+U single point, 6 runs (32 atoms, 6 k-points, spin-polarised): 12 to 20 s each on 4 vCPUs (AMD EPYC), summing to 97 s.", "PBEsol+U search for the lowest filling of the orbitals (32 atoms, 6 k-points, spin-polarised, light settings): 1.7 min on 4 vCPUs (AMD EPYC).", "Together these used 95 vCPU-minutes."]}}